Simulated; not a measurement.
{"formula": "MgMnSe2", "space_group": "P-4m2", "property": "piezoelectric response", "method": {"name": "r²SCAN+rVV10, from the Berry phases and stresses of strained cells, the Born charges and the vibrations at Γ, at 0 K, with those charges from Berry phases, and with the electronic permittivity in HSE06, in its magnetic order", "program": "dft", "known_error": "In our tests of r²SCAN on three crystals like wurtzite, d₃₃ was 2 to 20% from the measured one, and a soft crystal's coefficients, or those whose electrons' and atoms' parts largely cancel, can be much further off; none of those tests was on a magnet."}, "notes": ["Perturbation theory here doesn't take r²SCAN with spin, so the electronic permittivity, on which k² and g rest in part, is HSE06's. In our tests HSE06's electronic permittivity was 5% below the measured one in MnO, and 7 to 25% below PBEsol+U's in four oxides.", "The coefficients are the independent ones of one domain, in Voigt's notation, with x along a and y in the plane of a and b. e is for a held strain, and d for a free crystal. Both change sign in the inverted crystal.", "The remaining notes are on the crystal's structure and ground state.", "Without a U, the gap in r²SCAN+rVV10 of a compound with moments on an open d shell can be several times too narrow.", "r²SCAN+rVV10 can choose the wrong magnetic order, or give one to a crystal that really has none."], "caution": "Some of these results are doubtful; see the notes after them.", "values": {"largest_longitudinal_e_C_per_m2": 0.21, "largest_longitudinal_d_pC_per_N": 4.8, "largest_shear_d_pC_per_N": 8.8, "size_of_hydrostatic_d_pC_per_N": 0.0, "largest_longitudinal_g_mV_m_per_N": 73.2, "largest_thickness_coupling_k2_percent": 0.9, "largest_shear_thickness_coupling_k2_percent": 2.7, "largest_clamped_film_e31f_C_per_m2": 0.22, "largest_harvesting_figure_GPa": 0.72, "e_C_per_m2": {"e15": -0.2, "e31": -0.16}, "d_pC_per_N": {"d15": -8.8, "d31": -3.5}, "elastic_constants_GPa": {"C11": 77.9, "C12": 33.1, "C13": 46.7, "C33": 65.0, "C44": 22.5, "C66": 9.3}}, "structure": {"cell": {"a": 4.152, "c": 5.878}, "sites": [["Mg", "1a", 0, 0, 0], ["Mn", "1c", 0.5, 0.5, 0.5], ["Se", "2g", 0, 0.5, 0.255]], "relaxed_in": "r²SCAN+rVV10", "starting_structure": "a calculated one, made by putting other elements into a structure from the Materials Project or the Crystallography Open Database and relaxing it with the learned potential PET-OMat"}, "ground_state": {"method": "r²SCAN+rVV10", "program": "dft", "energy_above_hull_meV_per_atom": 29, "magnetic_order": "antiferromagnetic"}, "notes_on_the_results": {"notes": ["The longitudinal e is largest in size along (x, y, z) = (0.82, 0.00, 0.58), at −0.21 C/m². Of that, +0.62 comes from the electrons with the atoms held, and −0.83 from the atoms' shifts.", "A plate's most nearly longitudinal thickness vibration has a coupling k² of up to 0.9%, with the plate's normal along (x, y, z) = (0.82, 0.00, 0.57). Along it, the static permittivity with the cell held is 7.2, and the stiffness against stretching is 83 GPa. A shear thickness vibration's k² is up to 2.7%, with the normal along a. Its motion is along (x, y, z) = (0.00, 0.00, 1.00), with an e of 0.20 C/m² in size and a stiffness at zero field of 22.5 GPa. The static permittivity along that normal is 7.2.", "In a film that its substrate holds in the plane, the transverse coefficient e₃₁,f, which is the charge on its faces for a stretch in the plane, is up to 0.22 C/m² in size, with the film's normal along (x, y, z) = (0.81, 0.00, 0.59). With that normal, e₃₁,f is +0.22 C/m² for a stretch along (x, y, z) = (−0.59, 0.00, 0.81), against +0.19 for one across that. Of the +0.22, −0.59 comes from the electrons with the atoms held, and +0.81 from the atoms' shifts. The harvesting figure e₃₁,f²/ε is up to 0.72 GPa, with the normal along (x, y, z) = (0.81, 0.00, 0.59), where the film's relative permittivity is 7.2.", "In size, the largest longitudinal d is 4.8 pC/N, along (x, y, z) = (0.82, 0.00, 0.58). The largest voltage coefficient g of a plate with electrodes on its faces, which is d over the free crystal's permittivity, both along its normal, is 73.2 mV m/N, along (x, y, z) = (0.81, 0.00, 0.58). The largest shear coefficient of any cut is 8.8 pC/N in size, with the field along a, and the shear in a plane that contains the field. The crystal isn't polar, so an equal pressure on all sides gives no polarisation.", "The electrons' and the atoms' parts largely cancel, so e and the figures that follow from it are rough.", "For comparison, the crystal was relaxed again and calculated wholly in PBEsol, with a U of 3.9 eV on Mn, without dispersion forces. Its volume there is 2.1% larger. Its gap on the k-mesh is then 2.38 eV. That gives a largest longitudinal e of 0.20 C/m² and d of 5.0 pC/N. That relaxation, and any run in PBEsol with phonons or Berry phases, count in this record's times, but not in its values."]}, "run_times": {"this_property": ["r²SCAN+rVV10 finite-difference Γ-point phonons with their ground state (8 atoms, 75 k-points, spin-polarised): 41 s on 16 vCPUs (AMD EPYC).", "r²SCAN+rVV10 single point with Berry-phase polarisation, 5 runs (8 atoms, 5×5×5 k-mesh, spin-polarised): 12 to 18 s each on 4 vCPUs, summing to 80 s.", "r²SCAN+rVV10 single point with Berry-phase polarisation, 8 runs (8 atoms, 5×5×5 k-mesh, spin-polarised): 8 to 17 s each on 16 vCPUs, summing to 1.7 min.", "HSE06 single point (8 atoms, 3×3×3 k-mesh, spin-polarised): 18 s on 16 vCPUs (AMD EPYC).", "HSE06 DFPT permittivity and Born charges with their ground state (8 atoms, 3×3×3 k-mesh, further k-points of its own for the field's response, spin-polarised): 98 s on 32 vCPUs (AMD EPYC).", "PBEsol+U single point, 2 runs (8 atoms, spin-polarised): 9 s (75 k-points) and 12 s (200 k-points) on 4 vCPUs (AMD EPYC).", "PBEsol+U relaxation (8 atoms, 75 k-points, spin-polarised, 4 steps): 11 s on 4 vCPUs (AMD EPYC).", "PBEsol+U single point with band energies, 2 runs (8 atoms, 200 k-points, spin-polarised): 14 s (bands at 3 k-points) and 33 s (bands at 49 k-points) on 4 vCPUs (AMD EPYC).", "PBEsol+U DFPT Γ-point phonons, permittivity and Born charges with their ground state (8 atoms, 75 k-points, further k-points of its own for the field's response, spin-polarised): 27 s on 16 vCPUs (AMD EPYC).", "PBEsol+U single point with Berry-phase polarisation, 5 runs (8 atoms, 5×5×5 k-mesh, spin-polarised): 10 to 18 s each on 4 vCPUs, summing to 66 s.", "Together these used 1.9 vCPU-hours."]}}